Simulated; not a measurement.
{"formula": "RuAsO4", "space_group": "I4_1md", "property": "a calculation that gave no result", "of": {"calculation": "magnetocrystalline anisotropy", "settings": {"functional": "r2SCAN", "self-consistent": false}}, "method": {"name": "magnetocrystalline anisotropy, for the crystal as relaxed in r²SCAN", "program": "dft"}, "notes": ["The remaining notes are on the crystal's structure and ground state.", "Without a U, r²SCAN can turn an insulating oxide or halide with moments into a metal.", "r²SCAN can give a metal moments that are too large, or that the real one lacks, and can choose the wrong order."], "caution": "The crystal's structure or ground state is in some doubt; see the notes after the results.", "structure": {"cell": {"a": 6.345, "c": 6.021}, "sites": [["Ru", "4a", 0, 0, 0], ["As", "4a", 0, 0, 0.4878], ["O", "8b", 0, 0.1921, 0.7235], ["O", "8b", 0, 0.191, 0.2558]], "relaxed_in": "r²SCAN", "starting_structure": "a calculated one from the Alexandria database"}, "ground_state": {"method": "r²SCAN", "program": "dft", "energy_above_hull_meV_per_atom": 40, "magnetic_order": "antiferromagnetic"}, "notes_on_the_results": {"notes": ["The anisotropy is not settled, since the spins' response to spin–orbit coupling could not be solved.", "The remaining notes are on the crystal's structure and ground state.", "The ground state leaves out spin–orbit coupling, which is strong on Ru, and can change or remove the moments, and with them the order and any gap."]}, "run_times": {"this_calculation": ["r²SCAN single point with force-theorem magnetic anisotropy, stopped by an error (12 atoms, 7×7×7 k-mesh, spin-polarised): 56 s on 16 vCPUs (AMD EPYC)."]}}